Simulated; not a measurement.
{"material": "amorphous In₂₀Te₈₀", "family": "selector and phase-change alloys", "design": {"base": "Te", "second": "In", "second_percent": 20, "third": null, "third_percent": 0, "fourth": null, "fourth_percent": 0}, "nominal_atomic_percent": {"In": 20.0, "Te": 80.0}, "method": "One cell of this glass. A learned potential (a NEP) made a melt of about 100 atoms at 1400 K. The DFT code then cooled it on r²SCAN+rVV10's own forces, from 1200 to 300 K at 14 K/ps under 0.3 GPa, at Γ, with large-core PAW datasets, a cutoff of 300 eV, a smearing of 0.15 eV, steps of 12 fs and a loose convergence of the electrons. It then relaxed the atoms and the volume at 0 K, with its usual datasets. One cell's values scatter about the glass's. The load was chosen to bring six trial glasses near their measured densities when a learned potential cooled them. So fast a quench leaves more disorder than a real glass has, and the composition may really crystallise or unmix. The DFT code calculated the cells in r²SCAN+rVV10 at Γ, without spin. A cell counts as relaxed if no force is over 0.15 eV/Å. A learned potential proposes how the ions follow a strain or a field, and directions in which it slides are pinned. That can leave one cell's modulus a fifth too high. The moduli are Voigt's averages, an upper bound. Neighbours are counted within 0.4 Å of the sum of their covalent radii but not across four-membered rings, and their means are over the atoms. The mean bond length averages each kind of bond's median. The formation energy is from the elements' crystals, in the same build and at the same cutoff but on their own k-meshes, with no correction. The electrons' responses are plain r²SCAN's. ε∞ and the Born charges are by perturbation theory, on a shifted 2×2×2 mesh. The spectrum is the DFT code's, of independent electrons on a 2×2×2 mesh, with the empty bands raised by HSE06's shift. Tauc's line is fitted where α is 100,000 to 400,000 per cm. The index is at 1550 nm, from that spectrum alone. The index leaves out the defects' absorption, below the Tauc gap or under 0.25 eV in r²SCAN. From that cut up to the foot of the range of Tauc's fit, or to 0.2 eV above the cut if that is higher, ε₂ is capped by a curve of Tauc's form, (1 − cut/E)², which is scaled to meet the spectrum there, so that ε₂ falls to zero with no step. That shape is a choice. The cut, and the share of ε₂ that the cap keeps, are the whole glass's. A nearly gapless cell's index can be a fifth from the others'. In plain r²SCAN this cell's gap is 0.66 eV at Γ, but 0.45 eV on the spectrum's mesh, so a gap at Γ overstates its band gap.", "check_against_measurements": "None of these values has been checked against measurements.", "atoms_in_the_cell": {"In": 20, "Te": 80}, "density_g_per_cm3": 5.556, "youngs_modulus_gpa": null, "mean_coordination": 2.8, "mean_bond_length_angstrom": 2.851, "formation_energy_ev_per_atom": -0.098, "static_dielectric_constant": 28.529, "refractive_index": 3.985, "tauc_gap_ev": 0.714, "bulk_modulus_gpa": null, "shear_modulus_gpa": null, "electronic_dielectric_constant": 14.511, "hse06_gap_between_levels_at_gamma_ev": 0.945, "failures": [], "structure_relaxed_by_dft": {"cubic_cell_side_angstrom": 15.519, "positions_angstrom": {"In": [[9.649, 1.686, 6.228], [0.914, 5.076, 9.985], [4.429, 5.978, 12.196], [10.791, 10.645, 3.363], [10.038, 14.587, 15.448], [13.493, 7.388, 3.467], [14.012, 5.965, 14.549], [5.298, 9.309, 8.589], [3.182, 1.836, 11.529], [11.407, 6.784, 11.306], [1.601, 4.261, 6.169], [13.173, 13.006, 5.83], [7.094, 11.597, 5.651], [3.6, 2.727, 3.216], [1.602, 15.461, 6.561], [6.601, 6.635, 2.727], [7.645, 2.013, 2.235], [0.377, 1.878, 15.132], [11.381, 3.321, 14.101], [0.315, 4.11, 2.467]], "Te": [[7.003, 0.057, 11.689], [4.703, 4.719, 8.443], [1.218, 2.382, 9.62], [0.868, 4.704, 15.3], [13.221, 4.457, 3.506], [14.482, 10.857, 2.63], [11.435, 13.038, 11.152], [5.469, 7.767, 14.111], [0.762, 12.173, 14.108], [14.983, 11.48, 7.459], [14.934, 15.206, 10.262], [2.022, 0.26, 13.613], [3.002, 10.59, 9.422], [13.965, 5.851, 8.85], [10.816, 10.676, 12.662], [14.092, 8.751, 14.374], [8.317, 1.283, 15.128], [6.681, 1.758, 8.539], [13.071, 1.405, 0.03], [10.996, 14.285, 2.589], [7.742, 10.519, 8.088], [6.572, 7.394, 5.42], [15.373, 8.191, 1.581], [5.618, 14.752, 7.881], [2.471, 6.324, 7.889], [9.324, 7.319, 13.195], [7.537, 9.109, 1.268], [15.167, 7.608, 5.671], [12.429, 0.014, 6.758], [6.031, 14.072, 15.164], [10.915, 11.439, 6.023], [4.719, 11.531, 15.434], [4.424, 6.195, 1.032], [8.096, 11.398, 2.821], [1.681, 13.345, 4.621], [1.338, 9.64, 13.218], [3.375, 2.109, 6.16], [7.646, 14.402, 5.618], [2.254, 12.05, 0.935], [8.737, 4.622, 13.701], [10.693, 7.827, 3.634], [11.751, 0.668, 9.824], [8.421, 4.562, 3.114], [10.025, 7.676, 0.774], [1.717, 14.177, 9.099], [4.21, 8.746, 5.839], [12.3, 14.857, 13.688], [12.844, 9.602, 7.799], [1.099, 1.397, 2.383], [6.195, 9.706, 12.088], [2.376, 5.453, 3.784], [14.749, 1.077, 5.385], [13.09, 4.686, 12.215], [9.265, 3.867, 10.823], [10.882, 3.368, 8.338], [10.411, 7.714, 8.826], [12.13, 11.5, 1.11], [9.526, 14.793, 7.753], [8.514, 12.371, 14.433], [4.449, 11.345, 4.805], [5.31, 3.344, 12.373], [13.018, 9.212, 11.639], [15.039, 8.363, 9.221], [8.228, 13.172, 11.685], [5.475, 0.412, 3.152], [10.306, 1.425, 3.418], [11.994, 5.202, 0.882], [14.624, 13.807, 3.55], [3.998, 0.223, 0.612], [7.2, 3.06, 6.115], [0.79, 10.063, 5.21], [5.948, 6.79, 9.869], [4.411, 14.852, 10.625], [1.695, 6.479, 12.189], [9.174, 5.544, 7.537], [10.299, 1.455, 12.093], [3.76, 11.08, 12.112], [4.664, 3.44, 0.631], [14.365, 3.736, 6.442], [14.246, 12.511, 10.77]]}}, "notes_on_the_results": {"why_null": "Values of youngs_modulus_gpa, bulk_modulus_gpa and shear_modulus_gpa that aren't known to be sound are left out."}, "run_times": ["melt and quench on a learned NEP in LAMMPS, and an anneal on PET-MAD-S 1.6, of which only 4 hot melts are used here, 6 runs (100 atoms): 629 to 707 s each on 4 vCPUs (Intel Xeon).", "r²SCAN+rVV10 dynamics in the DFT code, for one of a quench's four stages, 16 runs (100 atoms): 2,470 to 7,446 s each on 16 vCPUs (AMD EPYC, Intel Xeon).", "r²SCAN+rVV10 relaxation, 4 runs (100 atoms): 133 to 1,033 s each on 8 vCPUs (AMD EPYC, Intel Xeon).", "r²SCAN+rVV10 elastic constants in the DFT code, with the ions' moves proposed by the learned potential PET-MAD-S 1.6, 4 runs (100 atoms): 165 to 689 s each on 16 vCPUs (AMD EPYC, Intel Xeon).", "r²SCAN optical spectrum and HSE06 levels in the DFT code, 4 runs (100 atoms): 149 to 306 s each on 16 vCPUs (AMD EPYC, Intel Xeon).", "r²SCAN response to a field in the DFT code, 3 runs (100 atoms): 375 to 3,670 s each on 16 vCPUs (AMD EPYC, Intel Xeon).", "r²SCAN+rVV10 force constants in the DFT code, along moves proposed by the learned potential PET-MAD-S 1.6, 3 runs (100 atoms): 122 to 204 s each on 16 vCPUs (AMD EPYC, Intel Xeon)."]}